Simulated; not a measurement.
{"formula": "Li4Pd3", "space_group": "I4/mmm", "property": "plasma frequency and Fermi velocity", "method": {"name": "r²SCAN", "program": "The DFT code and BoltzTraP2 26.3.1", "known_error": "In our tests on 28 metals, its plasma frequencies missed the measured ones by 13% in the median and were mostly too high, most of all in the magnets Fe and FeSn, at 1.7 and 2.6 times the measured."}, "notes": ["BoltzTraP2 interpolated the bands from 218 irreducible k-points. The sums over the Fermi surface are at 300 K, without spin–orbit coupling. The plasma frequency is Drude's, unscreened. All electrons are taken to have one mean free path λ, which isn't calculated. Correlations that make electrons heavier are left out."], "structure": {"cell": {"a": 2.981, "c": 21.128}, "sites": [["Li", "4e", 0, 0, 0.2921], ["Li", "4e", 0, 0, 0.4302], ["Pd", "2a", 0, 0, 0], ["Pd", "4e", 0, 0, 0.1411]], "relaxed_in": "r²SCAN", "starting_structure": "a calculated one from the Alexandria database"}, "values": {"plasma_frequency_eV": 6.77, "rms_fermi_velocity_1e5_m_per_s": 10.2, "resistivity_times_mean_free_path_1e-16_ohm_m2": 11.2, "lowest_plasma_frequency_eV": 5.67, "highest_plasma_frequency_eV": 7.26, "resistivity_times_mean_free_path_along_best_axis_1e-16_ohm_m2": 9.58, "resistivity_times_mean_free_path_along_worst_axis_1e-16_ohm_m2": 16.9}, "ground_state": {"method": "r²SCAN", "program": "dft", "energy_above_hull_meV_per_atom": 21, "magnetic_order": "none"}, "notes_on_the_results": {"notes": ["The plasma frequency is 7.26 eV in the ab plane and 5.67 along c, with a root mean square of 6.77. On their own k-mesh, these sums have 0.23 states per eV and atom at the Fermi level.", "The resistivity times λ is 9.58 × 10⁻¹⁶ Ω m² in the ab plane and 16.9 along c, with a harmonic mean of 11.2."]}, "run_times": {"this_property": ["r²SCAN single point with band energies, 2 runs (7 atoms, 484 k-points): 22 s (bands at 106 k-points) and 30 s (bands at 218 k-points) on 4 vCPUs (Intel Xeon).", "r²SCAN single point with band energies (7 atoms, 484 k-points, bands at 320 k-points): 7 s on 16 vCPUs (Intel Xeon).", "BoltzTraP2, band interpolation and Boltzmann transport, 2 runs (7 atoms, 7 bands): 12 s (218 irreducible k-points) and 14 s (106 irreducible k-points) on 4 vCPUs (Intel Xeon).", "Together these used 7.1 vCPU-minutes."]}}